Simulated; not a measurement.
{"formula": "Pb3O2(SO4)", "space_group": "Cmcm", "property": "band gap under pressure", "method": {"name": "r²SCAN+rVV10, from cells of slightly less and more volume with the shape and atoms relaxed, at 0 K", "program": "dft", "known_error": "In our tests of r²SCAN on nine mostly stiff crystals without moments, the gap's dE/d ln V was on average 1.0 eV from the measured one and its dE/dP 7 meV per GPa, though a soft crystal's error per GPa can be many times that."}, "notes": ["The slopes leave out spin–orbit coupling, which can change them.", "The remaining notes are on the crystal's structure and ground state.", "The gap in r²SCAN+rVV10 is typically 20 to 30% too narrow, by our tests.", "With spin–orbit coupling a gap in r²SCAN+rVV10 is usually too narrow, so it needn't be nearer the real one than the gap without."], "caution": "Some of these results are doubtful; see the notes after them.", "values": {"gap_slope_with_pressure_meV_per_GPa": -77.7, "gap_slope_with_log_volume_eV": 2.71, "least_direct_gap_slope_with_log_volume_eV": 1.84, "hydrostatic_bulk_modulus_GPa": 34.9}, "structure": {"cell": {"a": 10.247, "b": 11.634, "c": 5.872}, "sites": [["Pb", "4c", 0, 0.1067, 0.25], ["Pb", "8g", 0.2439, 0.3949, 0.25], ["S", "4c", 0, 0.6363, 0.25], ["O", "8e", 0.1418, 0, 0], ["O", "8f", 0, 0.2922, 0.5434], ["O", "8g", 0.1197, 0.5635, 0.25]], "relaxed_in": "r²SCAN+rVV10", "starting_structure": "a calculated one from the Materials Project"}, "ground_state": {"method": "r²SCAN+rVV10", "program": "dft", "energy_above_hull_meV_per_atom": 49, "band_gap_eV": 3.08, "band_gap_with_spin_orbit_eV": 2.93, "magnetic_order": "none"}, "notes_on_the_results": {"notes": ["With 2% less and more volume (steps of 0.02 in ln V), and the shape and atoms relaxed, the pressure changes by +0.74 and −0.66 GPa, which is a bulk modulus of 34.9 GPa. Each 1% of volume changes a by 0.15%, b by 0.71% and c by 0.14%.", "The r²SCAN+rVV10 gap changes by −55 meV when squeezed and by +53 meV when stretched, so dE/d ln V is 2.71 eV and dE/dP is −77.7 meV per GPa.", "The least direct gap changes by −37 meV when squeezed and by +37 meV when stretched, so its dE/d ln V is 1.84 eV and its dE/dP is −52.9 meV per GPa.", "A small strain leads to a lower energy, so the structure may be unstable, and these results are for it with its symmetry kept.", "The remaining notes are on the crystal's structure and ground state.", "Another structure of this formula, a measured one (COD 8103588) in space group P2_1/m, lies 44 meV per atom below the crystal."]}, "run_times": {"this_property": ["r²SCAN+rVV10 relaxation in a fixed cell, 6 runs (20 atoms, 120 k-points): from 10 s (1 step) to 34 s (6 steps) on 16 vCPUs, summing to 2.0 min.", "r²SCAN+rVV10 single point with band energies, 3 runs (20 atoms, 32 k-points, bands at 40 k-points): 5 to 11 s each on 16 vCPUs, summing to 22 s.", "Together these used 38 vCPU-minutes."]}}